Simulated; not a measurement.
{"material": "amorphous SiO₂/largely crystalline HfO₂ with an oxide layer of Sc", "family": "dipole layers between amorphous silica and largely crystalline hafnia", "design": {"dopant": "Sc", "codopant": null, "share": 50}, "added_cations_1e14_per_cm2": {"Sc": 7.26}, "method": "Learned potentials made this structure. NEP89 quenched the two films, and PET-MAD relaxed them, and then, with every mass set to 25 u, melted the middle of the stack at 5000 K, held it at 3200 K for 4.5 ps, cooled it to 1400 K in 9 ps and then to 100 K, and relaxed it. r²SCAN at 500 eV (PAW, Γ point, dipole correction) then relaxed it for up to 12 steps, towards 0.12 eV/Å. Atoms tagged 0 stayed where the potentials put them, and those tagged 2 moved as one body. The undoped stacks' and crystalline oxides' values were calculated beforehand in the DFT code, with the same PAW files. A threshold shift is the vacuum step of a blank, which is the same stack with a layer of HfO₂, less this stack's.", "check_against_measurements": "This method missed its check: for six elements, differences between mean shifts were 0.32 V off, where 0.25 was allowed and predicting no change gives 0.44. That supports a large change's direction, and not its size. The other quantities are unchecked. Measured with Sc alone, in other stacks: −0.05 V for a whole film of its oxide, with fixed charge taken out (Adachi et al., ECS Transactions 11(4), 157, 2007).", "limits": "There is no silicon channel, gate metal or fixed charge, and the layer was put at the interface by hand. The potentials have no explicit long-range electrostatics. PET-MAD's energies favour large dipoles more than r²SCAN's do, so it probably exaggerates differences between layers. The slab's free faces can set its gap. The melt's height is fixed by an assumed volume for each oxide, which the added thickness mostly repeats.", "note": "This is one small glass. Its step scatters from glass to glass by 0.6 to 1.2 V, depending on the layer, so only the mean of many is a prediction. A state's shares are as the DFT code divides it among the atoms, and another division would give other shares.", "zero_of_the_shifts": "The blank only adds HfO₂ to HfO₂, which should shift nothing, yet its vacuum step lies 0.26 ± 0.05 V from that of the stack with no layer, for an unknown cause. So the zero of these shifts is unsure by about that much, and those from the blank were mostly more negative than the measured ones. This layer's mean shift is negative from the blank and positive from the stack with no layer, so the calculation doesn't show which way it moves a threshold.", "threshold_shift_of_all_cells_V": {"mean": -0.062, "standard_error": 0.065, "cells": 127, "mean_from_the_stack_with_no_layer": 0.209}, "r2SCAN": {"vacuum_step_hafnia_less_silica_eV": -1.647, "slab_gap_eV": 4.169, "highest_filled_state_shares": {"O": 0.95, "Si": 0.02, "Hf": 0.01, "Sc": 0.02}, "lowest_empty_state_shares": {"O": 0.29, "Si": 0.01, "Hf": 0.09, "Sc": 0.62}, "threshold_shift_V": -0.013, "largest_force_left_eV_per_angstrom": 1.103, "dopants": {"Sc": {"effective_coordination_number": 4.38, "oxygen_bond_angstrom": 2.049, "share_of_its_oxygens_on_Si": 0.37, "share_of_its_oxygens_on_Hf": 0.63}}, "Si_O_Si_bridges": 42, "oxygens_on_one_Si": 12, "O_O_bonds": 0}, "structure_from_the_learned_potentials": {"cell_angstrom": [10.5, 10.5, 29.0], "elements": "O O O O O O Si O O O O Si O Si O O O O O O Si Si O O O Si O O Si Si O O Si O O O Si Si O O O Si O Si O Si O O O O O Si Si Si O O Si Si O Si O Si O Si O O O Si O O O Si O Hf Hf O O Hf O Hf Hf O O Hf O O Hf O O O O O Hf Hf Hf O O O O O O Hf O Hf O O O Hf O Hf O Hf Hf Hf O O Hf O O O O O O Hf O O O O O O O O Hf O O O Hf Hf O O Hf Hf O O Sc O O Sc Sc O O O Sc O Sc O O O O Sc O O Sc Sc", "tags": "01110010100100101010101110010100001011001011010001100111001001001101110112221122112222222111111122212222122211122111112121111222112112212122211111111111111111111111", "positions_angstrom": [[5.513, 0.102, 5.755], [9.897, 0.752, 10.272], [9.171, 4.134, 11.46], [6.205, 7.006, 10.451], [1.048, 9.253, 6.518], [4.401, 6.578, 8.643], [4.353, 3.594, 9.871], [0.268, 1.223, 5.713], [7.521, 8.316, 13.894], [9.171, 1.807, 7.7], [7.974, 6.078, 5.585], [8.346, 3.002, 12.278], [6.774, 4.021, 6.564], [9.333, 6.546, 8.327], [1.096, 0.471, 12.535], [2.059, 8.61, 8.832], [9.481, 1.925, 12.675], [5.366, 3.629, 8.645], [9.182, 6.422, 9.948], [2.837, 3.448, 9.205], [5.09, 7.695, 9.554], [8.251, 4.642, 6.364], [1.994, 2.868, 11.581], [7.528, 3.301, 13.679], [1.968, 6.327, 13.222], [6.03, 10.327, 8.769], [4.247, 4.987, 6.601], [6.34, 0.206, 10.286], [10.263, 1.562, 8.852], [2.515, 8.845, 10.346], [8.074, 7.434, 7.772], [4.642, 2.486, 6.346], [9.298, 1.867, 6.08], [9.106, 3.44, 5.642], [9.202, 9.878, 12.542], [2.879, 0.58, 6.254], [5.929, 1.454, 11.236], [8.901, 5.728, 11.394], [4.71, 0.629, 8.228], [7.489, 8.835, 5.659], [2.712, 10.39, 10.624], [4.408, 0.924, 6.638], [10.094, 6.431, 12.33], [0.299, 9.895, 15.939], [7.22, 0.104, 7.715], [1.22, 6.444, 11.793], [5.75, 8.758, 8.532], [9.016, 5.047, 7.753], [2.831, 7.26, 6.698], [4.581, 2.173, 10.646], [1.767, 9.151, 16.036], [1.318, 0.357, 6.634], [1.547, 7.996, 7.424], [1.549, 3.646, 10.252], [1.477, 7.926, 11.204], [1.367, 5.25, 10.678], [7.268, 7.373, 6.339], [4.265, 6.544, 7.021], [7.404, 5.707, 12.054], [5.257, 3.793, 7.033], [1.049, 0.831, 8.171], [5.827, 5.929, 11.603], [5.643, 7.14, 6.379], [7.098, 10.354, 6.103], [4.926, 4.714, 10.923], [3.999, 8.236, 10.588], [0.276, 7.023, 7.707], [10.125, 0.595, 11.929], [4.944, 6.416, 12.83], [0.299, 3.027, 9.411], [8.124, 0.929, 5.442], [8.488, 9.576, 13.982], [6.976, 2.261, 18.703], [0.318, 1.704, 23.128], [0.318, 6.959, 23.126], [5.571, 2.857, 23.549], [7.205, 7.335, 17.558], [0.238, 2.753, 15.217], [9.072, 8.109, 23.551], [9.069, 9.544, 22.022], [0.383, 0.256, 19.421], [5.602, 10.025, 19.867], [2.063, 8.107, 23.552], [7.318, 6.96, 23.131], [7.318, 0.455, 21.541], [3.818, 0.455, 21.539], [2.068, 4.293, 22.029], [5.569, 8.108, 23.559], [9.069, 5.666, 23.5], [9.072, 3.091, 16.279], [5.357, 1.04, 12.661], [3.945, 7.344, 17.848], [7.489, 4.38, 15.393], [2.031, 7.498, 17.252], [7.432, 0.496, 19.438], [8.901, 4.532, 19.914], [7.322, 3.181, 21.735], [3.818, 5.706, 21.544], [0.321, 5.698, 21.547], [7.362, 9.796, 17.874], [0.32, 3.172, 21.737], [3.818, 6.957, 23.131], [5.565, 0.417, 23.496], [2.067, 9.542, 22.021], [10.332, 9.901, 17.539], [0.318, 8.422, 21.728], [2.071, 5.665, 23.501], [5.57, 4.298, 22.025], [5.616, 7.138, 19.727], [5.51, 3.432, 17.886], [8.952, 7.014, 19.597], [5.568, 9.545, 22.027], [9.072, 4.295, 22.028], [7.201, 5.934, 19.394], [9.075, 9.622, 19.848], [0.014, 7.147, 17.63], [2.269, 3.354, 18.152], [5.595, 4.562, 19.792], [2.066, 2.854, 23.557], [1.687, 1.564, 18.831], [3.819, 3.18, 21.74], [0.085, 4.3, 14.089], [2.156, 4.482, 19.913], [3.865, 5.985, 19.418], [4.148, 9.97, 17.677], [9.067, 0.414, 23.495], [3.819, 8.428, 21.742], [0.318, 0.448, 21.543], [9.323, 1.609, 19.279], [1.955, 6.859, 19.249], [7.317, 5.707, 21.547], [4.077, 2.234, 18.535], [8.898, 8.372, 18.116], [9.069, 2.856, 23.554], [5.566, 5.666, 23.499], [1.799, 3.151, 16.251], [7.319, 1.711, 23.124], [0.227, 5.831, 19.41], [7.318, 8.429, 21.74], [2.067, 0.412, 23.493], [3.817, 1.707, 23.125], [8.887, 3.283, 18.306], [2.037, 9.704, 19.891], [2.02, 6.295, 15.76], [6.118, 1.477, 14.5], [0.254, 4.227, 18.189], [4.729, 8.061, 15.247], [6.799, 7.295, 15.346], [5.552, 8.611, 18.29], [8.6, 6.025, 15.237], [4.329, 0.855, 14.979], [7.353, 4.647, 17.717], [2.87, 1.18, 12.007], [9.685, 9.023, 15.125], [3.915, 6.397, 14.45], [7.714, 0.334, 14.623], [0.477, 0.798, 15.273], [3.847, 4.694, 17.815], [6.094, 2.912, 16.046], [3.64, 0.441, 19.346], [5.848, 5.547, 15.223], [7.215, 2.428, 11.264], [3.784, 9.782, 15.751], [0.2, 6.112, 14.505]]}, "structure_after_r2SCAN": {"cell_angstrom": [10.5, 10.5, 29.0], "elements": "O O O O O O Si O O O O Si O Si O O O O O O Si Si O O O Si O O Si Si O O Si O O O Si Si O O O Si O Si O Si O O O O O Si Si Si O O Si Si O Si O Si O Si O O O Si O O O Si O Hf Hf O O Hf O Hf Hf O O Hf O O Hf O O O O O Hf Hf Hf O O O O O O Hf O Hf O O O Hf O Hf O Hf Hf Hf O O Hf O O O O O O Hf O O O O O O O O Hf O O O Hf Hf O O Hf Hf O O Sc O O Sc Sc O O O Sc O Sc O O O O Sc O O Sc Sc", "tags": "01110010100100101010101110010100001011001011010001100111001001001101110112221122112222222111111122212222122211122111112121111222112112212122211111111111111111111111", "positions_angstrom": [[5.513, 0.102, 5.755], [9.913, 0.73, 10.258], [9.081, 3.995, 11.278], [6.092, 6.997, 10.506], [1.048, 9.253, 6.518], [4.401, 6.578, 8.643], [4.328, 3.53, 9.841], [0.268, 1.223, 5.713], [7.306, 7.938, 13.182], [9.171, 1.807, 7.7], [7.974, 6.078, 5.585], [8.127, 2.949, 12.06], [6.774, 4.021, 6.564], [9.333, 6.546, 8.327], [0.763, 0.786, 12.934], [2.059, 8.61, 8.832], [9.113, 1.756, 12.574], [5.366, 3.629, 8.645], [9.197, 6.414, 9.946], [2.837, 3.448, 9.205], [5.046, 7.726, 9.557], [8.251, 4.642, 6.364], [2.0, 2.77, 11.558], [7.303, 3.264, 13.374], [2.001, 5.952, 13.159], [6.03, 10.327, 8.769], [4.247, 4.987, 6.601], [6.284, 0.13, 10.304], [10.263, 1.562, 8.852], [2.399, 8.749, 10.401], [8.074, 7.434, 7.772], [4.642, 2.486, 6.346], [9.298, 1.867, 6.08], [9.106, 3.44, 5.642], [9.218, 9.686, 12.312], [2.879, 0.58, 6.254], [5.782, 1.419, 11.137], [8.888, 5.614, 11.33], [4.71, 0.629, 8.228], [7.489, 8.835, 5.659], [2.27, 10.237, 11.006], [4.408, 0.924, 6.638], [10.066, 6.194, 12.358], [-0.089, 9.038, 15.616], [7.22, 0.104, 7.715], [1.178, 6.234, 11.818], [5.75, 8.758, 8.532], [9.016, 5.047, 7.753], [2.831, 7.26, 6.698], [4.423, 2.06, 10.544], [1.333, 8.282, 15.375], [1.318, 0.357, 6.634], [1.547, 7.996, 7.424], [1.556, 3.568, 10.237], [1.463, 7.707, 11.227], [1.31, 5.138, 10.63], [7.268, 7.373, 6.339], [4.265, 6.544, 7.021], [7.378, 5.583, 11.951], [5.257, 3.793, 7.033], [1.049, 0.831, 8.171], [5.799, 5.816, 11.564], [5.643, 7.14, 6.379], [7.098, 10.354, 6.103], [4.877, 4.618, 10.922], [3.963, 8.35, 10.562], [0.276, 7.023, 7.707], [9.985, 0.536, 11.892], [5.005, 6.136, 12.93], [0.296, 3.0, 9.399], [8.124, 0.929, 5.442], [8.305, 9.105, 13.556], [6.568, 0.923, 18.001], [-0.135, 0.36, 22.606], [-0.134, 5.615, 22.605], [5.118, 1.513, 23.028], [6.756, 6.054, 17.412], [-0.086, 1.978, 14.555], [8.619, 6.764, 23.029], [8.616, 8.2, 21.501], [-0.078, -0.937, 18.947], [5.141, 8.764, 19.235], [1.611, 6.762, 23.031], [6.865, 5.616, 22.61], [6.865, -0.89, 21.02], [3.365, -0.89, 21.018], [1.616, 2.949, 21.508], [5.116, 6.764, 23.037], [8.616, 4.322, 22.978], [8.664, 2.357, 15.682], [5.16, 0.979, 12.532], [3.531, 6.039, 17.438], [7.148, 3.873, 15.214], [1.743, 6.883, 17.24], [7.003, -0.824, 18.83], [8.532, 3.187, 19.39], [6.869, 1.837, 21.213], [3.366, 4.362, 21.023], [-0.131, 4.353, 21.025], [7.01, 8.534, 17.241], [-0.133, 1.827, 21.216], [3.365, 5.613, 22.609], [5.113, -0.928, 22.975], [1.615, 8.198, 21.5], [10.095, 8.501, 17.188], [-0.134, 7.077, 21.206], [1.618, 4.32, 22.979], [5.117, 2.953, 21.504], [5.117, 5.86, 19.326], [5.086, 2.219, 17.447], [8.642, 5.69, 19.132], [5.115, 8.201, 21.506], [8.619, 2.951, 21.507], [6.783, 4.735, 18.981], [8.614, 8.327, 19.336], [-0.285, 5.903, 17.107], [1.86, 2.078, 17.525], [5.163, 3.254, 19.316], [1.614, 1.509, 23.036], [1.301, 0.345, 18.444], [3.366, 1.836, 21.219], [-0.149, 3.902, 14.097], [1.713, 3.201, 19.371], [3.398, 4.679, 18.946], [3.193, 8.496, 17.28], [8.615, -0.93, 22.973], [3.367, 7.084, 21.22], [-0.135, -0.897, 21.022], [8.872, 0.319, 18.643], [1.543, 5.683, 18.931], [6.865, 4.363, 21.025], [3.681, 0.859, 17.8], [8.519, 7.012, 17.602], [8.616, 1.512, 23.033], [5.114, 4.322, 22.978], [1.575, 2.136, 15.58], [6.866, 0.366, 22.602], [-0.117, 4.498, 18.863], [6.865, 7.084, 21.219], [1.614, -0.932, 22.972], [3.365, 0.362, 22.604], [8.473, 2.037, 17.688], [1.554, 8.374, 19.348], [1.885, 5.747, 15.628], [5.774, 0.68, 14.325], [-0.118, 2.898, 17.653], [4.686, 7.478, 15.24], [6.478, 6.727, 14.482], [5.081, 7.264, 17.685], [8.177, 5.634, 15.104], [3.948, -0.033, 14.528], [6.946, 3.474, 17.372], [2.775, 1.108, 12.234], [9.345, 8.317, 14.62], [3.675, 5.736, 14.522], [7.52, -0.207, 14.308], [-0.214, 0.12, 15.56], [3.418, 3.419, 17.34], [5.669, 2.236, 15.525], [3.153, -0.787, 18.872], [5.444, 4.917, 14.995], [7.034, 2.422, 10.995], [3.276, 8.912, 15.293], [0.026, 5.669, 14.608]]}, "run_times": ["melt and quench of 2 cells with the learned potential PET-MAD, 64 runs (164 atoms): 3,988 to 5,623 s each on 4 vCPUs (AMD EPYC).", "r²SCAN relaxation, 127 runs (164 atoms): 100 to 1,087 s each on 16 vCPUs (AMD EPYC, Intel Xeon).", "HSE06 single point, 4 runs (164 atoms): 388 to 533 s each on 16 vCPUs (AMD EPYC)."]}